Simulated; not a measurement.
{"material": "amorphous Si₅₅Ge₃₄Ca₁₁ oxide", "family": "silicate glasses and oxynitrides", "design": {"base": "Si", "second": "Ca", "second_percent": 11, "third": "Ge", "third_percent": 34, "fourth": null, "fourth_percent": 0, "nitrogen": 0}, "nominal_atomic_percent": {"Ca": 3.81, "Ge": 11.76, "O": 65.4, "Si": 19.03}, "method": "One cell of this glass, which learned potentials quenched from the melt and DFT then relaxed. One cell's values scatter about the glass's. Springs kept the hot anions from pairing. So fast a quench leaves more disorder than a real glass has, and the composition may really crystallise or unmix. VASP then calculated the cells in r²SCAN+rVV10 at one k-point, without spin. A cell counts as relaxed if no force is over 0.15 eV/Å. A learned potential proposes how the ions follow a strain or a field, and directions in which it slides are pinned. That can leave one cell's modulus a fifth too high. The moduli are Voigt's averages, an upper bound. Neighbours are counted within 1.32 times the cation's usual distance to its three nearest anions, and their means are over the cations. The mean bond length averages each kind of bond's median. The formation energy is from the elements' crystals and molecules, whose runs had their own cutoff and k-meshes, with no correction. The electrons' responses are plain r²SCAN's. The spectrum is of independent electrons on a finer mesh, with the empty bands raised by HSE06's shift. Tauc's line is fitted where α is 30,000 to 200,000 per cm, and no gap is given where it ends well below the cells' lowest transitions. The index is at 633 nm, from ε∞ in a finite field, with that spectrum's dispersion.", "check_against_measurements": {"summary": "Against measurements on dense films and bulk glasses of oxides and oxynitrides, this method's mean error, and its root-mean-square error in a change, were: density 1% low and 5% (45 cases); Young's modulus 18% low and 21% (29 cases); index 1% high and 3% (34 cases); dielectric constant κ 3% low and 37% (76 cases); Tauc gap 13% low and 23% (31 cases, and 1 with no value). Over amorphous materials of all sorts, they were 1% high and 2% for 50 bond lengths, and 1% high and 13% for 53 coordination numbers. No formation energy or thermal conductivity was compared.", "properties": {"density": {"bar": "met", "least_change_taken_as_resolved": "12%"}, "Young's modulus": {"bar": "missed, with an error in a change of 21% (23% among films), against a bar of 11% and 64% for predicting no change", "least_change_taken_as_resolved": "26%"}, "refractive index": {"bar": "missed, with an error in a change of 4.1% among films, against a bar of 3.5% and 19% for predicting no change", "least_change_taken_as_resolved": "7%"}, "dielectric constant κ": {"bar": "missed, with an error in a change of 37% (45% among films), against a bar of 15% and 90% for predicting no change", "least_change_taken_as_resolved": "45%"}, "Tauc gap": {"bar": "missed, with an error in a change of 23%, against a bar of 9% and 39% for predicting no change", "least_change_taken_as_resolved": "26%"}, "mean bond length": {"bar": "missed, with an error in a change of 2.7% among films, against a bar of 2% and 22% for predicting no change", "least_change_taken_as_resolved": "4%"}, "mean coordination number": {"bar": "missed, with an error in a change of 13% (15% among films), against a bar of 10% and 69% for predicting no change", "least_change_taken_as_resolved": "17%"}}}, "atoms_in_the_cell": {"Ca": 4, "Ge": 12, "O": 66, "Si": 19}, "density_g_per_cm3": 2.914, "youngs_modulus_gpa": 60.816, "mean_coordination": 4.4, "mean_bond_length_angstrom": 1.809, "formation_energy_ev_per_atom": -2.574, "static_dielectric_constant": 5.493, "refractive_index": 1.563, "tauc_gap_ev": 5.083, "bulk_modulus_gpa": 41.788, "shear_modulus_gpa": 24.183, "electronic_dielectric_constant": 2.406, "hse06_gap_between_levels_at_gamma_ev": 5.028, "failures": [], "structure_from_the_learned_potential": {"cubic_cell_side_angstrom": 11.615, "positions_angstrom": {"Ca": [[10.558, 6.851, 9.834], [11.119, 6.06, 6.408], [11.267, 10.567, 11.581], [7.375, 7.755, 7.816]], "Ge": [[9.966, 4.452, 0.62], [0.5, 8.121, 3.674], [10.059, 1.136, 9.396], [9.434, 11.157, 5.429], [3.414, 5.003, 6.264], [11.101, 2.169, 6.206], [6.414, 8.574, 4.362], [3.404, 8.895, 1.823], [8.198, 2.356, 4.926], [3.345, 8.013, 4.988], [9.632, 9.618, 2.537], [4.939, 10.37, 6.126]], "O": [[0.18, 7.847, 5.304], [8.848, 8.102, 1.99], [9.901, 10.989, 9.495], [6.486, 1.191, 9.102], [11.423, 1.308, 10.526], [6.635, 6.111, 9.384], [9.671, 3.038, 5.577], [4.998, 11.46, 4.781], [2.834, 6.62, 5.881], [5.676, 0.714, 2.393], [10.762, 4.303, 2.177], [10.882, 0.464, 5.519], [6.358, 1.615, 0.045], [0.545, 4.704, 4.357], [0.191, 3.705, 7.012], [6.676, 2.803, 5.703], [10.359, 1.651, 7.816], [6.427, 9.88, 3.207], [7.752, 7.548, 4.225], [9.562, 10.735, 1.267], [5.524, 8.221, 9.933], [5.12, 10.781, 10.102], [5.1, 11.248, 7.572], [8.09, 0.625, 5.041], [3.952, 2.231, 1.153], [3.496, 9.373, 6.094], [9.195, 10.31, 6.947], [2.927, 4.688, 0.999], [4.895, 7.7, 4.211], [8.721, 1.773, 10.287], [9.177, 8.503, 8.909], [0.914, 2.198, 5.088], [7.157, 7.14, 0.17], [0.34, 8.635, 10.535], [1.939, 9.194, 0.87], [2.667, 4.536, 7.741], [9.627, 6.178, 0.439], [11.394, 9.365, 2.688], [2.002, 3.015, 2.828], [0.19, 6.682, 2.67], [1.549, 2.499, 0.352], [8.9, 6.755, 6.484], [5.13, 4.973, 6.473], [6.868, 3.623, 10.023], [7.753, 5.563, 2.202], [1.277, 3.261, 9.419], [8.492, 3.553, 0.789], [4.674, 9.2, 0.566], [3.851, 10.311, 2.769], [9.088, 5.174, 9.54], [2.3, 8.434, 3.603], [6.315, 9.204, 6.039], [3.002, 3.924, 4.981], [9.817, 5.815, 4.23], [9.194, 9.905, 4.222], [3.621, 7.122, 1.835], [2.246, 6.834, 11.223], [3.008, 9.115, 10.104], [7.328, 5.176, 5.063], [11.089, 3.939, 11.056], [0.414, 5.761, 8.497], [8.244, 3.058, 3.329], [7.355, 10.321, 8.736], [6.102, 3.396, 1.94], [4.78, 6.031, 11.32], [7.417, 4.462, 7.596]], "Si": [[0.55, 2.766, 10.751], [8.985, 10.034, 8.523], [8.315, 6.797, 1.251], [1.596, 3.426, 4.336], [7.625, 4.781, 9.168], [6.006, 6.852, 10.689], [4.54, 9.364, 10.594], [7.618, 3.919, 2.135], [1.099, 4.342, 8.209], [3.392, 6.159, 0.551], [7.126, 2.066, 10.311], [11.108, 5.381, 3.317], [6.05, 11.285, 8.881], [1.83, 8.405, 11.019], [6.591, 4.327, 6.232], [5.24, 11.022, 3.221], [8.466, 6.325, 5.016], [2.637, 3.141, 1.361], [5.523, 1.976, 1.38]]}}, "structure_relaxed_by_dft": {"cubic_cell_side_angstrom": 11.431, "positions_angstrom": {"Ca": [[10.265, 6.808, 9.473], [0.022, 6.028, 6.178], [11.057, 10.343, 0.035], [7.228, 7.67, 7.501]], "Ge": [[9.67, 4.514, 0.29], [0.631, 8.12, 3.222], [9.829, 1.191, 9.25], [9.342, 10.897, 5.465], [3.483, 4.865, 6.263], [11.019, 2.134, 6.145], [6.084, 8.334, 4.523], [3.428, 8.65, 1.628], [8.136, 2.272, 4.819], [2.827, 7.898, 4.963], [9.329, 9.521, 2.498], [4.502, 10.233, 6.069]], "O": [[0.856, 7.865, 4.964], [8.514, 7.964, 2.265], [9.718, 10.861, 9.298], [5.946, 1.451, 8.982], [11.073, 1.318, 10.505], [6.854, 6.124, 9.262], [9.614, 2.96, 5.437], [4.652, 11.185, 4.635], [2.682, 6.399, 5.922], [5.861, 0.693, 2.546], [10.327, 4.393, 2.035], [10.787, 0.328, 5.847], [6.293, 1.467, 0.13], [0.566, 4.675, 4.181], [0.479, 3.659, 6.778], [6.651, 2.673, 5.705], [10.281, 1.984, 7.831], [6.374, 9.608, 3.357], [7.529, 7.473, 4.916], [9.178, 10.585, 1.191], [5.496, 8.139, 9.448], [4.81, 10.666, 9.873], [4.727, 11.288, 7.39], [8.067, 0.529, 4.88], [3.933, 1.944, 1.275], [3.039, 9.281, 6.051], [8.875, 9.94, 6.865], [3.054, 4.418, 0.709], [4.544, 7.553, 4.304], [8.369, 1.795, 9.918], [8.693, 8.449, 8.977], [0.849, 2.091, 4.844], [6.939, 7.214, 0.228], [0.234, 8.431, 10.251], [1.932, 8.988, 0.677], [2.819, 4.423, 7.798], [9.399, 6.298, 0.399], [11.143, 9.292, 2.342], [2.036, 3.07, 2.73], [0.27, 6.605, 2.436], [1.619, 2.224, 0.324], [9.193, 6.547, 6.654], [5.225, 4.925, 6.431], [6.557, 3.689, 10.08], [7.554, 5.511, 2.192], [1.273, 3.052, 9.259], [8.296, 3.507, 0.7], [4.613, 8.745, 0.264], [4.02, 10.183, 2.289], [9.035, 4.749, 9.844], [2.386, 8.48, 3.226], [5.877, 9.086, 6.144], [2.992, 3.787, 4.994], [9.824, 6.015, 4.184], [9.354, 9.639, 4.251], [3.602, 6.85, 1.691], [2.156, 6.599, 10.926], [2.88, 8.821, 9.672], [7.549, 4.984, 5.189], [11.175, 3.993, 11.045], [0.468, 5.626, 8.387], [8.13, 2.96, 3.237], [7.106, 10.557, 8.589], [5.972, 3.355, 1.939], [4.727, 5.96, 10.854], [7.48, 4.231, 7.677]], "Si": [[0.567, 2.677, 10.645], [8.629, 9.958, 8.479], [8.089, 6.776, 1.28], [1.602, 3.373, 4.243], [7.553, 4.637, 9.237], [5.963, 6.883, 10.419], [4.393, 9.149, 10.166], [7.504, 3.869, 2.078], [1.214, 4.221, 8.136], [3.387, 5.949, 0.357], [6.813, 2.098, 10.186], [10.927, 5.353, 3.133], [5.684, 11.334, 8.691], [1.744, 8.16, 10.675], [6.663, 4.178, 6.285], [5.222, 10.784, 3.163], [8.572, 6.236, 5.206], [2.688, 2.957, 1.283], [5.517, 1.861, 1.484]]}}, "run_times": ["melt and quench on the learned potential PET-MAD-S 1.6 (with VASP's single points, to correct its pressure), 6 runs (98 to 101 atoms): 4,382 to 7,487 s each on 4 vCPUs (Intel Xeon).", "r²SCAN+rVV10 relaxation in VASP, 6 runs (98 to 101 atoms): 880 to 2,944 s each on 16 vCPUs (AMD EPYC, Intel Xeon).", "r²SCAN response to a field in VASP, 4 runs (98 to 101 atoms): 2,046 to 3,010 s each on 16 vCPUs (AMD EPYC).", "r²SCAN+rVV10 force constants in VASP, 4 runs (98 to 101 atoms): 1,002 to 3,490 s each on 16 vCPUs (AMD EPYC, Intel Xeon).", "r²SCAN+rVV10 elastic constants in VASP, 5 runs (98 to 101 atoms): 1,752 to 2,816 s each on 16 vCPUs (AMD EPYC).", "HSE06 levels in VASP, 4 runs (98 to 101 atoms): 217 to 312 s each on 16 vCPUs (AMD EPYC).", "r²SCAN optical spectrum in VASP, 4 runs (98 to 101 atoms): 459 to 1,282 s each on 16 vCPUs (AMD EPYC, Intel Xeon).", "r²SCAN response to a field in VASP (again, by damped steps, as the Born charges had missed their sum rule), 3 runs (98 to 101 atoms): 3,251 to 5,839 s each on 16 vCPUs (AMD EPYC).", "r²SCAN+rVV10 elastic constants in VASP, with no result: 2,657 s on 16 vCPUs (AMD EPYC)."]}